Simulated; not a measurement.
{"formula": "Cr2RhN", "space_group": "P-6m2", "property": "plasma frequency and Fermi velocity", "method": {"name": "r²SCAN", "program": "The DFT code and BoltzTraP2 26.3.1", "known_error": "In our tests on 28 metals, its plasma frequencies missed the measured ones by 13% in the median and were mostly too high, most of all in the magnets Fe and FeSn, at 1.7 and 2.6 times the measured."}, "notes": ["BoltzTraP2 interpolated the bands from 3500 irreducible k-points. The sums over the Fermi surface are at 300 K, without spin–orbit coupling, averaged over magnetic domains. The plasma frequency is Drude's, unscreened. All electrons are taken to have one mean free path λ, which isn't calculated. Correlations that make electrons heavier are left out.", "These are the figures of the magnetic order that is given, and can change much with that order.", "The remaining notes are on the crystal's structure and ground state.", "A non-collinear magnetic order, of which none was calculated, may be lower.", "r²SCAN can give a metal moments that are too large, or that the real one lacks, and can choose the wrong order."], "caution": "The crystal's structure or ground state is in some doubt; see the notes after the results.", "structure": {"cell": {"a": 2.763, "c": 6.767}, "sites": [["Cr", "2g", 0, 0, 0.3156], ["Rh", "1c", "1/3", "2/3", 0], ["N", "1f", "2/3", "1/3", 0.5]], "relaxed_in": "r²SCAN", "starting_structure": "a calculated one from the Alexandria database"}, "values": {"plasma_frequency_eV": 3.48, "rms_fermi_velocity_1e5_m_per_s": 2.79, "resistivity_times_mean_free_path_1e-16_ohm_m2": 12.9, "lowest_plasma_frequency_eV": 2.68, "highest_plasma_frequency_eV": 3.82, "resistivity_times_mean_free_path_along_best_axis_1e-16_ohm_m2": 11.9, "resistivity_times_mean_free_path_along_worst_axis_1e-16_ohm_m2": 15.6}, "ground_state": {"method": "r²SCAN", "program": "dft", "energy_above_hull_meV_per_atom": 92, "magnetic_order": "antiferromagnetic"}, "notes_on_the_results": {"notes": ["The plasma frequency is 3.82 eV in the ab plane and 2.68 along c, with a root mean square of 3.48. On their own k-mesh, these sums have 0.67 states per eV and atom at the Fermi level.", "The resistivity times λ is 11.9 × 10⁻¹⁶ Ω m² in the ab plane and 15.6 along c, with a harmonic mean of 12.9.", "The remaining notes are on the crystal's structure and ground state.", "In its magnetic order, a distortion strains the crystal by up to 0.4% and shifts atoms by up to 0.05 Å, which is averaged out in the structure that is given."]}, "run_times": {"this_property": ["r²SCAN single point with band energies, 19 runs (16 atoms, 1,440 k-points, spin-polarised): from 82 s (bands at 84 k-points) to 2.6 min (bands at 441 k-points) on 16 vCPUs (AMD EPYC), summing to 39 min.", "BoltzTraP2, band interpolation and Boltzmann transport, 4 runs (16 atoms, 18 bands): from 4 s (200 irreducible k-points) to 17 s (1,323 irreducible k-points) on 4 vCPUs (AMD EPYC), summing to 34 s.", "BoltzTraP2, band interpolation and Boltzmann transport (16 atoms, 18 bands, 3,500 irreducible k-points): 40 s on 32 vCPUs (AMD EPYC).", "Together these used 11 vCPU-hours."]}}